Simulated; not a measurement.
{"formula": "Ba2SrBi2", "space_group": "Cmc2_1", "property": "relaxed structure and formation energy", "method": {"name": "r²SCAN+rVV10", "program": "our DFT code", "known_error": "On compounds with a large volume per atom in our tests, it missed measured formation enthalpies by 0.06 eV per atom and volumes by 1.7% on average. Its competing phases and elements may have used one too. Put on one zero, their energies agreed within 0.13 meV per atom in nine of ten, but about one magnetic run in fifty ended in another state."}, "notes": ["A learned potential took the relaxation's first steps, and DFT finished it. No distortion of lower symmetry was looked for, except any that an order of spins or orbitals brings, so the crystal may be unstable against one.", "The values with spin–orbit coupling rest on a further run, with no atom moved. All the others leave it out. In our tests on six compounds, our DFT code and VASP differed by 0.01 eV per atom on average in the coupling's effect on the formation energy.", "The hull is built from a list of measured and predicted phases of these elements, in the same method. Most of those were relaxed by a learned potential and then loosely by DFT, which in a few left the potential's cell as it was.", "Without spin–orbit coupling, which lowers free atoms of Tl, Pb, Bi and Po, the cohesive energy is too high.", "A label such as Ba1 counts that element's sites, in the structure's order.", "Without spin–orbit coupling, the gap in r²SCAN+rVV10 of a compound of Pb, Bi or Po can be far wider than the real one, as it is in PbTe and Bi₂Te₃.", "With spin–orbit coupling a gap in r²SCAN+rVV10 is usually too narrow, so it needn't be nearer the real one than the gap without."], "structure": {"cell": {"a": 5.279, "b": 19.91, "c": 8.606}, "sites": [["Ba", "4a", 0, 0.0363, 0], ["Ba", "4a", 0, 0.2001, 0.3322], ["Sr", "4a", 0, 0.4014, 0.1591], ["Bi", "4a", 0, 0.1819, 0.7616], ["Bi", "4a", 0, 0.4365, 0.7822]], "relaxed_in": "r²SCAN+rVV10", "before_relaxation": {"source": "a calculated one from the Alexandria database", "space_group": "Cmc2_1", "cell": {"a": 5.28, "b": 20.055, "c": 8.943}, "sites": [["Ba", "4a", 0, 0.0401, 0], ["Ba", "4a", 0, 0.2014, 0.3457], ["Sr", "4a", 0, 0.4027, 0.1544], ["Bi", "4a", 0, 0.1824, 0.7572], ["Bi", "4a", 0, 0.4373, 0.7866]]}}, "values": {"formation_energy_eV_per_atom": -1.122, "energy_above_hull_meV_per_atom": 34, "cohesive_energy_eV_per_atom": 3.42, "band_gap_eV": 1.06, "gap_is_direct": false, "least_direct_gap_eV": 1.1, "density_g_per_cm3": 5.73, "volume_Å3_per_atom": 45.23, "magnetic_order": "none", "formation_energy_with_spin_orbit_eV_per_atom": -1.106, "band_gap_with_spin_orbit_eV": 0.74, "least_direct_gap_with_spin_orbit_eV": 0.78, "dimensions_of_bonding": 3, "is_polar": true, "nearest_neighbours_Å": {"Sr–Bi": 3.24, "Ba–Bi": 3.55}, "neighbours": {"Ba1": "5 Bi (1 at 3.55, 2 at 3.63 and 2 at 3.80 Å), 4 Sr (2 at 4.01 and 2 at 4.14 Å) and 1 Ba at 4.34 Å", "Ba2": "5 Bi (2 at 3.59, 1 at 3.71 and 2 at 3.82 Å), 3 Sr (1 at 4.28 and 2 at 4.36 Å) and 1 Ba at 4.34 Å", "Sr": "4 Bi (2 at 3.24, 1 at 3.32 and 1 at 3.40 Å) and 7 Ba at 4.01 to 4.36 Å", "Bi1": "2 Sr at 3.24 Å and 4 Ba (1 at 3.55, 2 at 3.59 and 1 at 3.71 Å)", "Bi2": "2 Sr at 3.32 and 3.40 Å and 6 Ba (2 at 3.63, 2 at 3.80 and 2 at 3.82 Å)"}, "lowest_mixture_of_other_formulas": [{"formula": "Ba3Bi2", "space_group": "I-42d", "share_of_atoms": 0.667, "formation_energy_eV_per_atom": -1.177, "structure_is_by_analogy": true}, {"formula": "Sr3Bi2", "space_group": "R-3", "share_of_atoms": 0.333, "formation_energy_eV_per_atom": -1.116, "structure_is_by_analogy": true}], "energy_above_that_mixture_meV_per_atom": 34}, "notes_on_the_results": {"notes": ["The formation energy is relative to bcc Ba, fcc Sr (ferromagnetic in r²SCAN+rVV10, unlike the real metal; the moments lower it by about 8 meV per atom) and rhombohedral Bi.", "Another structure of this formula, one built by analogy with a form of SrMg₂Bi₂, in space group P-3m1, lies 15 meV per atom above the crystal.", "The relaxed crystal is itself among the listed phases, one from Alexandria.", "No moments survive from a start with parallel spins.", "The band gap is indirect, from Γ to the zone-boundary point k = (0, 1, 0). The least direct gap lies at the zone-boundary point k = (0, 1, 0). Here k is in the reciprocal axes of the conventional cell."]}, "run_times": {"relaxation_and_ground_state": ["The learned potential PET-MAD, first guess at the structure, which DFT may not use (10 atoms): 11 s on 4 vCPUs (Intel Xeon).", "Our DFT code, r²SCAN+rVV10 single point, 2 runs (10 atoms): 13 s (20 k-points) and 30 s (24 k-points, spin-polarised) on 4 vCPUs (AMD EPYC).", "Our DFT code, r²SCAN+rVV10 relaxation (10 atoms, 24 k-points, 6 steps): 41 s on 4 vCPUs (AMD EPYC).", "Our DFT code, r²SCAN+rVV10 relaxation (10 atoms, 120 k-points, 2 steps): 15 s on 16 vCPUs (AMD EPYC).", "Our DFT code, r²SCAN+rVV10 single point with band energies (10 atoms, 24 k-points, bands at 49 k-points): 13 s on 16 vCPUs (AMD EPYC).", "Our DFT code, r²SCAN+rVV10 single point with band energies (10 atoms, 24 k-points, bands at 8 k-points): 18 s on 4 vCPUs (AMD EPYC).", "Our DFT code, r²SCAN+rVV10+SOC single point with band energies, 2 runs (10 atoms, 20 k-points): 23 s (bands at 8 k-points) and 33 s (with a search for the band edges over many further k-points) on 16 vCPUs (AMD EPYC).", "Together these used 30 vCPU-minutes."]}}